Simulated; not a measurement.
{"formula": "Na3SmTm2O6", "space_group": "C2/m", "property": "relaxed structure and formation energy", "method": {"name": "r²SCAN", "program": "our DFT code", "known_error": "On compounds of trivalent lanthanides with 4f in the core in our tests, it missed measured volumes by 1.5% and five formation enthalpies by 0.1 eV per atom on average. Its competing phases and elements may have used any of our builds. Put on one zero, their energies agreed within 0.13 meV per atom in nine of ten, but about one magnetic run in fifty ended in another state."}, "notes": ["A learned potential took the relaxation's first steps, and DFT finished it. No distortion of lower symmetry was looked for, except any that an order of spins or orbitals brings, so the crystal may be unstable against one.", "The hull is built from a list of measured and predicted phases of these elements, in the same method. Most of those were relaxed by a learned potential and then loosely by DFT, which in a few left the potential's cell as it was.", "A label such as Na1 counts that element's sites, in the structure's order.", "Our list of phases has no other structure of this formula, so none was compared.", "Sm and Tm are calculated as trivalent, with their 4f electrons held in the core, so those moments and levels are left out. Their PAW files are pslibrary's, regenerated with an added f projector that was set by agreement with VASP.", "The gap in r²SCAN is usually too narrow, unless a real 4f level lies inside it."], "values": {"formation_energy_eV_per_atom": -3.065, "energy_above_hull_meV_per_atom": 19, "band_gap_eV": 4.92, "gap_is_direct": true, "least_direct_gap_eV": 4.92, "density_g_per_cm3": 6.6, "volume_Å3_per_atom": 13.69, "magnetic_order_without_4f_moments": "none", "dimensions_of_bonding": 3, "is_polar": false, "nearest_neighbours_Å": {"Tm–O": 2.25, "Sm–O": 2.34, "Na–O": 2.44}, "neighbours": {"Na1": "6 O (2 at 2.46 and 4 at 2.55 Å) [NaO₆ octahedron, angles 83 to 97°]", "Na2": "6 O (2 at 2.44, 2 at 2.54 and 2 at 2.57 Å) [NaO₆ octahedron, angles 83 to 98°]", "Sm": "6 O at 2.34 Å [SmO₆ octahedron, angles 83 to 97°]", "Tm": "6 O at 2.25 Å [TmO₆ octahedron, angles 82 to 96°]", "O1": "2 Tm at 2.25 Å, 1 Sm at 2.34 Å and 3 Na (1 at 2.46 and 2 at 2.57 Å)", "O2": "2 Tm at 2.25 Å, 1 Sm at 2.34 Å and 3 Na (1 at 2.44, 1 at 2.54 and 1 at 2.55 Å)"}, "shortest_distances_of_other_pairs_Å": {"Na–Na": 3.35, "Na–Tm": 3.35, "Na–Sm": 3.38, "Tm–Tm": 3.39, "Sm–Tm": 3.39}, "lowest_mixture_of_other_formulas": [{"formula": "NaTmO2", "space_group": "C2/c", "share_of_atoms": 0.667, "formation_energy_eV_per_atom": -3.152, "structure_is_from": "the Materials Project"}, {"formula": "NaSmO2", "space_group": "I4_1/amd", "share_of_atoms": 0.333, "formation_energy_eV_per_atom": -2.948, "structure_is_from": "the Materials Project"}], "energy_above_that_mixture_meV_per_atom": 19}, "structure": {"cell": {"a": 5.874, "b": 10.178, "c": 5.833, "beta": 109.56}, "sites": [["Na", "2a", 0, 0, 0], ["Na", "4g", 0, 0.3292, 0], ["Sm", "2d", 0, 0.5, 0.5], ["Tm", "4h", 0, 0.1666, 0.5], ["O", "4i", 0.2256, 0, 0.7132], ["O", "8j", 0.243, 0.3274, 0.7117]], "relaxed_in": "r²SCAN", "before_relaxation": {"source": "a calculated one from the Alexandria database", "space_group": "C2/m", "cell": {"a": 5.926, "b": 10.268, "c": 5.92, "beta": 109.44}, "sites": [["Na", "2a", 0, 0, 0], ["Na", "4g", 0, 0.3292, 0], ["Sm", "2d", 0, 0.5, 0.5], ["Tm", "4h", 0, 0.1665, 0.5], ["O", "4i", 0.2256, 0, 0.7112], ["O", "8j", 0.242, 0.3278, 0.7098]]}}, "notes_on_the_results": {"notes": ["Through its 6 O, each Na shares edges with 6 Na, 2 Sm and 4 Tm, and corners with 2 Sm and 4 Tm. Through its 6 O, Sm shares edges with 6 Na and 6 Tm, and corners with 6 Na. Through its 6 O, Tm shares edges with 6 Na, 3 Sm and 3 Tm, and corners with 6 Na.", "The formation energy is relative to bcc Na, rhombohedral Sm, hcp Tm (taken without spin, though weak 5d moments would lower that metal by about 25 meV per atom in r²SCAN with 4f frozen) and O₂ molecules.", "Holding 4f in the core leaves false steps in formation energy from one lanthanide to the next. In our tests against measurement, and relative to La₂O₃, the sesquioxides in plain r²SCAN are bound too weakly by 0.4 eV for each Pr, 0.25 for Nd and 0.1 for Sm, and too strongly by up to 0.1 for Tb to Er and 0.2 for Tm. Gd's and Lu's, with 4f in the valence, are 0.15 and 0.2 too weak on that scale. The steps are smaller in alloys. The energy above the hull mostly cancels these steps. A frozen 4f shell overstates the lanthanides' contraction. In our r²SCAN tests against measured cells, insulators' volumes were typically 2% too large with Pr or Nd and 1 to 2% too small with Dy to Tm, against 0.5% too large with Y, La or Lu. Sm's empty 4f level may really lie below the conduction band, and narrow the gap. Tm's empty 4f level may really lie below the conduction band, and narrow the gap.", "No moments survive from a start with parallel spins.", "The band gap is direct, at Γ."]}, "run_times": {"relaxation_and_ground_state": ["The learned potential PET-OMat, first guess at the structure, which DFT may not use (12 atoms): 9 s on 4 vCPUs (AMD EPYC).", "Our DFT code, r²SCAN single point, 2 runs (12 atoms): 27 s (4×4×4 k-mesh, spin-polarised) and 31 s (294 k-points) on 4 vCPUs (Intel Xeon).", "Our DFT code, r²SCAN relaxation (12 atoms, 4×4×4 k-mesh, 5 steps): 21 s on 4 vCPUs (Intel Xeon).", "Our DFT code, r²SCAN single point with band energies, 2 runs (12 atoms, 4×4×4 k-mesh): 15 s (bands at 35 k-points) and 18 s (bands at 94 k-points) on 4 vCPUs (Intel Xeon).", "Together these used 8.1 vCPU-minutes."]}}